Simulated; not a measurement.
{"formula": "LaRh2Ir", "space_group": "R-3m", "property": "relaxed structure and formation energy", "method": {"name": "r²SCAN", "program": "dft", "known_error": "On alloys and other crystals with few anions or none in our tests, it missed measured formation enthalpies by 0.05 eV per atom and volumes by 1.5% on average. Its competing phases and elements may have used any of our builds. Put on one zero, their energies agreed within 0.13 meV per atom in nine of ten, but about one magnetic run in fifty ended in another state."}, "notes": ["A learned potential took the relaxation's first steps, and DFT finished it. No distortion of lower symmetry was looked for, except any that an order of spins or orbitals brings, so the crystal may be unstable against one.", "The values with spin–orbit coupling rest on a further run, with no atom moved. All the others leave it out.", "The hull is built from a list of measured and predicted phases of these elements, in the same method. Most of those were relaxed by a learned potential and then loosely by DFT, which in a few left the potential's cell as it was.", "In our tests the cohesive energies of 22 transition metals missed by 0.4 eV per atom on average, and a compound carries its elements' errors in proportion.", "The states at the Fermi level are averaged over about 0.1 eV.", "A label such as La1 counts that element's sites, in the structure's order.", "The formation energy is relative to double hcp La, fcc Rh and fcc Ir.", "Our list of phases has no other structure of this formula, so none was compared."], "values": {"formation_energy_eV_per_atom": -0.53, "energy_above_hull_meV_per_atom": 50, "cohesive_energy_eV_per_atom": 6.01, "band_gap_eV": 0.0, "states_at_fermi_level_per_eV_per_atom": 0.89, "unenhanced_sommerfeld_coefficient_mJ_per_K2_per_mol_of_atoms": 2.1, "density_g_per_cm3": 12.21, "volume_Å3_per_atom": 18.26, "magnetic_order": "none", "formation_energy_with_spin_orbit_eV_per_atom": -0.535, "band_gap_with_spin_orbit_eV": 0.0, "states_at_fermi_level_with_spin_orbit_per_eV_per_atom": 0.88, "dimensions_of_bonding": 3, "is_polar": false, "nearest_neighbours_Å": {"Rh–Ir": 2.61, "La–Ir": 3.09, "La–Rh": 3.09}, "neighbours": {"La1": "6 Ir at 3.09 Å, 12 Rh at 3.42 Å and 2 La at 3.67 Å", "La2": "9 Rh (6 at 3.09 and 3 at 3.42 Å), 3 Ir at 3.18 Å and 4 La (3 at 3.43 and 1 at 3.67 Å)", "Rh": "3 Ir (1 at 2.61, 1 at 2.65 and 1 at 2.75 Å), 4 Rh (2 at 2.63 and 2 at 2.72 Å) and 5 La (2 at 3.09 and 3 at 3.42 Å) [icosahedron]", "Ir1": "6 Rh at 2.75 Å and 6 La at 3.18 Å [icosahedron]", "Ir2": "6 Rh (3 at 2.61 and 3 at 2.65 Å), 3 La at 3.09 Å and 3 Ir at 3.09 Å"}, "lowest_mixture_of_other_formulas": [{"formula": "LaRhIr2", "space_group": "R-3m", "share_of_atoms": 0.5, "formation_energy_eV_per_atom": -0.607, "structure_is_by_analogy": true}, {"formula": "LaRh3", "space_group": "P6_3/mmc", "share_of_atoms": 0.5, "formation_energy_eV_per_atom": -0.553, "structure_is_from": "the Materials Project"}], "energy_above_that_mixture_meV_per_atom": 50}, "structure": {"cell": {"a": 5.352, "c": 26.501}, "sites": [["La", "3a", 0, 0, 0], ["La", "6c", 0, 0, 0.1384], ["Rh", "18h", 0.164, 0.836, 0.4136], ["Ir", "3b", 0, 0, 0.5], ["Ir", "6c", 0, 0, 0.3315]], "relaxed_in": "r²SCAN", "before_relaxation": {"source": "a calculated one from the Alexandria database", "space_group": "R-3m", "cell": {"a": 5.38, "c": 26.726}, "sites": [["La", "3a", 0, 0, 0], ["La", "6c", 0, 0, 0.1387], ["Rh", "18h", 0.1649, 0.8351, 0.4141], ["Ir", "3b", 0, 0, 0.5], ["Ir", "6c", 0, 0, 0.332]]}}, "notes_on_the_results": {"notes": ["No lower state came from starting with parallel or opposed spins."]}, "run_times": {"relaxation_and_ground_state": ["The learned potential PET-MAD, first guess at the structure, which DFT may not use (12 atoms): 13 s on 4 vCPUs (AMD EPYC).", "r²SCAN single point, 16 runs (12 atoms): from 7 s (200 k-points, light settings) to 64 s (196 k-points, spin-polarised, light settings) on 4 vCPUs, summing to 7.5 min.", "r²SCAN single point, 4 runs (spin-polarised, light settings): from 23 s (24 atoms, 100 k-points) to 51 s (12 atoms, 196 k-points) on 16 vCPUs, summing to 2.3 min.", "r²SCAN relaxation (12 atoms, 196 k-points, 5 steps): 7 s on 16 vCPUs (AMD EPYC).", "r²SCAN single point with band energies (12 atoms, 242 k-points, bands at 98 k-points): 9 s on 16 vCPUs (AMD EPYC).", "r²SCAN single point with density of states (12 atoms, 108 k-points, 864-point k-mesh for the density of states): 9 s on 16 vCPUs (AMD EPYC).", "r²SCAN+SOC single point with density of states (12 atoms, 108 k-points, 864-point k-mesh for the density of states): 22 s on 16 vCPUs (AMD EPYC).", "Together these used 81 vCPU-minutes."]}}